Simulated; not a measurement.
{"formula": "CuSbSe2", "space_group": "R3m", "property": "optical response and colour of a metal", "method": {"name": "r²SCAN+rVV10", "program": "dft", "known_error": "In our tests on 21 metals, its reflectance near 633 nm missed the measured one by 4 percentage points in the median, but by 19 to 28 in copper, TiN and AuAl₂, and in an earlier test by 38 in VN."}, "notes": ["The spectrum is that of independent particles, without local fields or spin–orbit coupling. The free electrons' damping isn't calculated, but taken as 0.1 eV. The transitions between bands are smeared by 0.1 eV, and their lifetimes, which would smooth peaks and dips, are left out.", "A reflectance is a flat surface's at normal incidence, and the colour is that of its mirror reflection in daylight. They and ε are means over polarisations. The film is free-standing and has that mean ε, and the sunlight is AM1.5G. The sphere is far smaller than the wavelength, and a value for a range is a mean over photon energy. The dip is the lowest clear local minimum from 390 to 750 nm, and its place is only rough.", "r²SCAN+rVV10 puts the filled d bands of Cu too high, so any transitions from them begin too low, in a true metal by some tenths of an eV. Local fields would change ε most for light polarised perpendicular to its layers.", "The lowest plasmon is taken as the first energy at which ε₁ rises through zero with an ε₂ under 2, or under 5 if that zero is sharp. The strongest peak of energy loss can lie far higher. Over 8 eV ε₁ often grazes zero, so the plasmon can be many eV wide, and another zero could have counted. Its energy hasn't been tested against measurement.", "The remaining notes are on the crystal's structure and ground state.", "r²SCAN+rVV10 puts Cu's and Ag's filled d levels too high, so such a compound's gap is typically 0.6 to 1.1 eV too narrow, and can close."], "caution": "The crystal's structure or ground state is in some doubt; see the notes after the results.", "structure": {"cell": {"a": 3.944, "c": 20.765}, "sites": [["Cu", "3a", 0, 0, 0], ["Sb", "3a", 0, 0, 0.2402], ["Se", "3a", 0, 0, 0.4955], ["Se", "3a", 0, 0, 0.6907]], "relaxed_in": "r²SCAN+rVV10", "starting_structure": "a calculated one from the Alexandria database"}, "values": {"unscreened_plasma_energy_of_free_electrons_eV": 2.2, "least_unscreened_plasma_energy_over_polarisations_eV": 1.6, "polarisation_of_plasmon_and_onset": "across c", "lowest_plasmon_eV": 17.87, "interband_onset_eV": null, "reflectance_percent": {"450 nm": 42, "550 nm": 45, "633 nm": 50, "650 nm": 50}, "permittivity_at_633_nm": {"ε1": 6.2, "ε2": 20}, "dip_in_reflectance": {"wavelength_nm": 480, "reflectance_percent": 41}, "interband_ε2": {"0.5 eV": 2.7, "0.75 eV": 0.8, "1 eV": 1.2, "1.25 eV": 12, "1.5 eV": 27, "2 eV": 19, "3 eV": 17, "5 eV": 6.5}, "colour_CIELAB": {"L*": 73, "a*": 3, "b*": 4, "C*": 5}, "sunlight_absorbed_by_an_opaque_piece_percent": 53, "daylight_through_a_10_nm_film_percent": 28, "width_of_hyperbolic_range_eV": 0.07, "absorption_of_a_small_sphere_in_water_um2_per_um3": {"400 to 700 nm": 12, "700 to 1350 nm": 2.3}, "mean_interband_ε2_from_800_to_2500_nm": 7.9}, "ground_state": {"method": "r²SCAN+rVV10", "program": "dft", "energy_above_hull_meV_per_atom": 131, "magnetic_order": "none"}, "notes_on_the_results": {"notes": ["The free electrons' plasma energy is 2.20 eV (2.5 across c and 1.6 along c). The plasmon is given for light polarised across c, where the crystal conducts best. That polarisation's ε₁ first rises through zero at 0.58 eV, but with an ε₂ of 5.2 that is too damped to count as a plasmon. The lowest zero that is sharp, or has little loss, is the plasmon at 17.87 eV.", "Up to 8 eV, the mean ε₂ of the transitions between bands has local peaks of 27 at 1.6 eV, 19 at 3.5 eV and 6.8 at 5.8 eV. For light polarised across c, the ε₂ of the transitions between bands is already over 1 at 0.3 eV, the lowest energy that is looked at, so no onset is given. A clear window, in which it stays under 1 just above the plasmon, is looked for only where the plasmon lies under 5 eV.", "At 633 nm, depending on the polarisation, it reflects 52% across c and 46% along c, a contrast of 6 points.", "Between 0.5 and 5 eV, a small sphere of it in water absorbs with its most prominent peak at 0.56 eV, where its cross-section for each volume is 6.4 μm² per μm³ and ε is −1.9 + 5.9i for the polarisation that absorbs most. By 5 eV that cross-section has risen further, to 83. The sphere's plasmon needs ε₁ near −3.5 and a small ε₂.", "From 0.40 eV to 0.47 eV the crystal is hyperbolic: ε₁ is negative for one polarisation and positive for another, and in both larger in size than ε₂. The loss matters least at 0.41 eV, where ε is −18 + 14i across c and 5.5 + 4.3i along c. Its lower end is set by the positive ε₁, and just beyond it ε is 4.0 + 5.0i along c. Its upper end is set by the negative ε₁, and just beyond it ε is −9.4 + 9.5i across c.", "The remaining notes are on the crystal's structure and ground state.", "The crystal lies 131 meV per atom above another structure of this formula, one from the Materials Project in space group Pnma."]}, "run_times": {"this_property": ["r²SCAN+rVV10 single point with independent-particle optics (4 atoms, 784 k-points, 61 bands, k·p interpolation between the k-points): 80 s on 4 vCPUs (Intel Xeon)."]}}